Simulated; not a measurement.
{"formula": "NbNi15Sb4", "space_group": "P4/mmm", "property": "magnetic ground state among collinear orders", "method": {"name": "r²SCAN", "program": "dft", "known_error": "On metals of V to Ni other than oxides and halides in our tests, it told rightly whether a magnet has a net moment or is an antiferromagnet in 82 of 96, made strong magnets' net moments 14% too large on average, and gave moments to 13 of 22 that have no magnetic order. Its competing phases and elements may have used any of our builds. Put on one zero, their energies agreed within 0.13 meV per atom in nine of ten, but about one magnetic run in fifty ended in another state."}, "notes": ["The moments are spins alone, and a site's is that within a sphere whose radius is about 0.4 of its atom's shortest bond.", "A label such as Ni2 counts that element's sites, in the structure's order.", "The values with spin–orbit coupling rest on a further run, with no atom moved and the spins started along c. All the others leave it out.", "The polarisation is averaged over about 0.1 eV.", "Moments that are too large can reverse the polarisation's sign, as they do in iron.", "In our tests r²SCAN made most magnetic metals' net moments too large, a few by over half. A weak moment can be several times too large, and even a large one may not be real."], "caution": "Some of these results are doubtful; see the notes after them.", "structure": {"cell": {"a": 3.683, "c": 18.429}, "sites": [["Nb", "1a", 0, 0, 0], ["Ni", "1c", 0.5, 0.5, 0], ["Ni", "2e", 0, 0.5, 0.5], ["Ni", "2h", 0.5, 0.5, 0.1976], ["Ni", "2h", 0.5, 0.5, 0.3997], ["Ni", "4i", 0, 0.5, 0.0955], ["Ni", "4i", 0, 0.5, 0.2988], ["Sb", "2g", 0, 0, 0.1989], ["Sb", "2g", 0, 0, 0.3994]], "relaxed_in": "r²SCAN", "starting_structure": "a calculated one from the Alexandria database"}, "values": {"magnetic_order": "ferromagnetic", "kind_of_order_is_decided_in_this_method": false, "net_moment_μB_per_formula_unit": 2.24, "magnetisation_T": 0.1, "site_moments_μB": {"Ni2": 0.16, "Ni3": 0.21, "Ni4": 0.18, "Ni5": 0.04, "Ni6": 0.24}, "spin_polarisation_at_fermi_level_percent": 5, "with_spin_orbit": {"sizes_of_spin_moments_μB": {"Ni": {"from": 0.01, "to": 0.17}}, "net_spin_moment_μB_per_formula_unit": 1.64}, "without_it_on_the_same_k_points": {"sizes_of_spin_moments_μB": {"Ni": {"from": 0.01, "to": 0.19}}, "net_spin_moment_μB_per_formula_unit": 1.77}, "list_of_orders": [{"order": "spins opposed in all of the Ni3–Ni3 pairs at 7.28 Å and none of the Ni6–Ni6 pairs at 7.42 Å (0.2 μB on only 4/5 of the Ni)", "energy_meV_per_magnetic_atom": -0.3}, {"order": "parallel spins", "energy_meV_per_magnetic_atom": 0}, {"order": "spins opposed in all of the Ni3–Ni3 pairs at 7.28 Å and all of the Ni6–Ni6 pairs at 7.42 Å (0.2 μB on only 3/5 of the Ni)", "energy_meV_per_magnetic_atom": 1.8}]}, "ground_state": {"method": "r²SCAN", "program": "dft", "energy_above_hull_meV_per_atom": 39}, "notes_on_the_results": {"notes": ["By their coarse meshes of k-points, the list's energies can be several meV off.", "The magnetic order is undecided, since the lowest states are too close to rank with confidence. One of them has opposed spins and no net moment, and the values are for another. DFT often gives a metal weak moments that the real one lacks, so this one's may not be real.", "No state is clearly lower than this one, of those found from 74 collinear starts. The list's distances and energies, per magnetic atom, are from rougher runs with fewer k-points, on the structure relaxed from parallel spins. With the two compared states relaxed and with the full k-points, the lowest of them lies 0.2 meV per magnetic atom below this state, which is too little to count. The list leaves out further states, from +1.9 up. The atoms that count as magnetic here are 2/3 of the Ni."]}}